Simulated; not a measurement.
{"property": "how strain changes a hop's barrier", "host": "wurtzite AlN", "formula": "AlN", "defect": "an interstitial Sn", "symbol": "Sn_i", "method": "Plane-wave PAW DFT, in a supercell of 160 sites with one k-point away from Γ, Gaussian smearing of 0.01 eV and no symmetry, at 0 K and without vibrations, dispersion or spin–orbit coupling. The starts are the lowest form and the highest saddle of the lowest path for long-range travel that a search with elastic bands had found in r²SCAN, without strain and with an older build. r²SCAN relaxed the atoms to 0.005 eV/Å without strain, and to 0.01 at each strain of the series. The saddle, to twice those forces, came from a minimum-mode search that tested its curvature and order once but not its ends, and was mostly followed by relaxations across that mode and our own Newton steps along it. HSE06 and PBEsol each moved the atoms again, without strain. Each method has its own lattice and elastic constants, and its cutoff's middle is 570 eV in r²SCAN, 510 eV in HSE06 and 510 eV in PBEsol. Each relaxed cell was searched for lower electronic states. A strained one starts from the unstrained structure and magnetic order, so another form may come lower under strain. Dipoles come from the stress less the perfect supercell's, averaged over the defect's own symmetry.", "known_error": "This kind missed its check against measurements. The main methods missed five measured migration volumes, all small, by 93% of their mean size on average. Only one was in a host with a gap, germanium, where r²SCAN has the right sign but over twice the size. No saddle's anisotropy was checked. A migration volume can depend on the supercell's size, mostly in oxides and Ge. In r²SCAN a larger supercell changed 13 of 77 migration volumes by over 10% and 0.5 Å³, with a median of 19% among those. Ten of them were among the 32 in oxides, and two among the five in Ge.", "definitions": "Strain and stress are positive in tension. The conventional cell's a lies along x and its b in the plane of x and y, and tensors are listed as xx, yy, zz, yz, xz and xy. The elastic dipole is minus the formation energy's slope in the strain, with the atoms' chemical potentials fixed. The relaxation volume is that energy's slope in the pressure, where 1 Å³ is 6.24 meV/GPa. It's the crystal's change of volume at a fixed number of sites. An atom's listed neighbours are only its nearest, and may leave out bonds that are over about a tenth longer. The barrier is the saddle's energy over the lowest form's, which needn't lie beside it, and leaves out the defect's formation. The migration dipole is the saddle's less the mean over the lowest form's orientations, and a positive migration volume means that pressure raises the barrier. Under biaxial strain the crystal is a film on the named plane with a free face, and under uniaxial stress a bar along the named direction with free sides, both by linear elasticity. Slopes are for the printed orientation under each equivalent plane or direction. The series takes at each sign the one that lowers the energy most, as if the defect could turn, and does so for the form and the saddle separately, so it gives the easiest copy of this hop, which needn't be enough for long-range travel. The barrier's slopes hold only while a strain splits the lowest form's orientations by less than kT.", "notes": ["In the search its energy depended noticeably on the supercell's size.", "Another form lay within 0.15 eV of the lowest, and could fall below it under strain.", "This charge needn't be the stable one at a given Fermi level.", "The series changes the barrier by more than the margin at which the search met another path's top. No such rival was strained, so at the larger strains this needn't be the barrier to travel.", "Without strain, one such path runs only within one plane, or any equivalent one, and the search found none as low that spreads further."], "host_crystal": {"space_group": "P6_3mc", "a_b_c_Å": {"r²SCAN": [3.107, 3.107, 4.979], "HSE06": [3.105, 3.105, 4.968], "PBEsol": [3.113, 3.113, 4.982]}, "volume_per_atom_Å3": {"r²SCAN": 10.41, "HSE06": 10.37, "PBEsol": 10.45}, "bulk_modulus_GPa": {"r²SCAN": 210, "HSE06": 212, "PBEsol": 200}, "elastic_constants_in_r²SCAN_GPa": {"C11": 407, "C12": 137, "C13": 105, "C33": 383, "C44": 123, "C66": 135}, "band_gap_eV": {"r²SCAN": 4.91, "HSE06": 5.62, "PBEsol": 4.11}, "gap_under_pressure_meV_per_GPa": {"r²SCAN": 42.1, "HSE06": 43.7, "PBEsol": 41.2}}, "lowest_form": {"charge": 0, "net_spin_μB": 0, "structure_in_r²SCAN": {"point_group_within_0.1_Å": "m", "in_words": "One Sn has 1 N at 1.97 Å, 2 Al at 2.36 to 2.37 Å and 2 Al at 2.68 Å, and lies 0.56 Å from a site of N, which in the perfect crystal has 4 neighbours at a mean 1.89 Å. One Al lies between the sites, with 4 N at 1.89 to 2.08 Å, 1 Sn at 2.36 Å and 3 Al at 2.58 to 2.63 Å. One N lies between the sites, with 3 Al at 1.81 to 1.92 Å and 1 Sn at 1.97 Å. A site of Al, which in the perfect crystal has 4 neighbours at a mean 1.89 Å, is empty, with 1 Sn at 1.43 Å and 3 N at 2.05 to 2.13 Å from its middle. The host's other largest moves are Al by 0.51 Å, Al by 0.48 Å, Al by 0.46 Å and N by 0.38 Å.", "nearest_atoms_Å": ["Al 0.08 -0.03 -1.80", "N -0.59 0.34 2.15", "Sn 0.38 -0.22 0.53", "Al -0.01 2.03 1.93", "Al -1.75 -1.03 1.93", "N 0.12 1.86 -1.72", "N -1.52 -1.04 -1.68", "Al 0.03 -0.03 3.93", "N 1.77 -1.04 -1.67", "N 0.13 -0.08 -3.88", "Al 2.09 -1.27 1.78", "N 0.15 1.95 3.79", "Al 0.13 1.86 -3.56", "Al -1.54 -1.06 -3.53", "Al 1.79 -1.06 -3.52"]}, "Bader_charges_and_volumes_in_r²SCAN": "Sn -0.29 e and 22.2 Å³; Al +2.47 e and 3.5 Å³; N -2.19 e and 13.0 Å³; the perfect host's Al +2.50 e and 3.7 Å³; the perfect host's N -2.50 e and 17.1 Å³", "elastic_dipole_eV": {"r²SCAN": [38.6, 34.1, 39.1, 1.1, -2.0, -4.0], "HSE06": [38.1, 33.4, 38.9, 1.1, -2.0, -4.0], "PBEsol": [35.0, 31.2, 36.5, 1.0, -1.8, -3.3]}, "relaxation_volume_Å3": {"r²SCAN": 28.6, "HSE06": 27.9, "PBEsol": 27.5}}, "saddle": {"charge": 0, "net_spin_μB": 0, "structure_in_r²SCAN": {"point_group_within_0.1_Å": "1", "in_words": "One Sn lies between the sites, with 2 N at 2.21 to 2.29 Å, 3 Al at 2.38 to 2.47 Å, 2 N at 2.46 to 2.52 Å and 3 Al at 2.69 to 2.76 Å. One N lies between the sites, with 3 Al at 1.86 to 1.88 Å, 1 Al at 2.06 Å and 1 Sn at 2.29 Å. One N has 3 Al at 1.85 to 1.91 Å and 1 Sn at 2.21 Å, and lies 0.77 Å from a site of N, which in the perfect crystal has 4 neighbours at a mean 1.89 Å. A site of N, which in the perfect crystal has 4 neighbours at a mean 1.89 Å, is empty, with 2 Al at 1.94 to 2.04 Å, 1 Al at 2.27 Å and 1 Al at 2.60 Å from its middle. The host's other largest moves are Al by 0.72 Å, Al by 0.70 Å, Al by 0.66 Å and N by 0.52 Å.", "nearest_atoms_Å": ["N -1.05 -1.54 0.52", "Sn 0.03 -0.41 -1.04", "N 0.49 0.95 0.75", "Al -2.59 -2.56 0.45", "Al -1.25 0.26 0.96", "Al 0.52 2.79 0.51", "Al 2.17 0.12 0.62", "Al 0.53 -2.61 0.53", "Al 0.57 1.03 2.80", "Al 0.52 1.09 -2.83", "N -1.18 0.13 -3.11", "Al -0.94 -1.77 -2.85", "N 2.06 -1.65 -0.20", "Al 2.06 -1.72 -2.22", "N -1.15 0.16 2.76"]}, "Bader_charges_and_volumes_in_r²SCAN": "Sn -0.17 e and 21.1 Å³; N -2.39 e and 15.0 Å³; N -2.32 e and 15.3 Å³", "elastic_dipole_eV": {"r²SCAN": [27.8, 29.9, 53.9, 3.1, -1.5, -1.9], "HSE06": [27.2, 29.4, 53.6, 3.1, -1.5, -1.9], "PBEsol": [26.6, 28.2, 49.4, 2.5, -1.3, -1.5]}, "relaxation_volume_Å3": {"r²SCAN": 29.2, "HSE06": 28.6, "PBEsol": 28.6}}, "hop": {"largest_moves_between_its_ends": "Sn by (1.1, 1.9, 0.0) Å, Al by (0.0, 0.4, -1.2) Å and Al by (0.3, 0.2, 1.2) Å", "barrier_eV": {"r²SCAN": 1.35, "HSE06": 1.38, "PBEsol": 1.22}, "migration_dipole_eV": {"r²SCAN": [-8.6, -6.5, 14.8, 3.1, -1.5, -1.9], "HSE06": [-8.5, -6.3, 14.7, 3.1, -1.5, -1.9], "PBEsol": [-6.5, -4.9, 13.0, 2.5, -1.3, -1.5]}, "migration_volume_Å3": {"r²SCAN": 0.7, "HSE06": 0.7, "PBEsol": 1.1}, "slopes_of_the_barrier": {"meV_per_%_of_biaxial_strain": {"(0 0 1)": {"r²SCAN": 232, "HSE06": 233, "PBEsol": 193}}, "meV_per_%_of_strain_under_uniaxial_stress": {"[1 0 0]": {"r²SCAN": 96, "HSE06": 97, "PBEsol": 78}, "[1 1 0]": {"r²SCAN": 97, "HSE06": 97, "PBEsol": 79}, "[0 1 0]": {"r²SCAN": 55, "HSE06": 54, "PBEsol": 45}}}, "classical_rates_with_an_assumed_prefactor_of_1e13_per_s": {"at_400_°C": {"log10_of_hops_per_s": {"r²SCAN": 2.9, "HSE06": 2.7, "PBEsol": 3.9}, "factor_at_1_GPa_of_pressure": {"r²SCAN": 0.93, "HSE06": 0.93, "PBEsol": 0.89}, "range_of_the_methods_in_decades": 1.2}, "at_1000_°C": {"log10_of_hops_per_s": {"r²SCAN": 7.7, "HSE06": 7.5, "PBEsol": 8.2}, "factor_at_1_GPa_of_pressure": {"r²SCAN": 0.96, "HSE06": 0.96, "PBEsol": 0.94}, "range_of_the_methods_in_decades": 0.6}}}, "agreement_of_the_methods": "Each of the defect's volumes and slopes has 3 methods. Of the 7 that aren't close to zero, they agree on every sign, and their range is a median 17% of the largest size.", "series_in_r²SCAN": {"hydrostatic_pressure": {"volume_change_%": [-1.5, 0.0, 1.5], "pressure_GPa": [3.24, 0.0, -3.05], "lowest_form": {"change_in_formation_energy_meV": [566, 0, -555], "mean_distance_from_Sn_to_its_1_nearest_N_Å": [1.965, 1.97, 1.974]}, "saddle": {"change_in_formation_energy_meV": [578, 0, -569], "mean_distance_from_Sn_to_its_3_nearest_N_Å": [2.307, 2.319, 2.33]}, "barrier_eV": [1.364, 1.351, 1.337]}, "biaxial_strain_on_(0 0 1)": {"strain_%": [-2.0, -1.0, 0.0, 1.0, 2.0], "stress_GPa": [-10.58, -5.08, 0.0, 4.68, 8.97], "volume_change_per_unit_strain": 1.45, "lowest_form": {"change_in_formation_energy_meV": [976, 500, 0, -521, -1060], "mean_distance_from_Sn_to_its_1_nearest_N_Å": [1.96, 1.965, 1.97, 1.975, 1.981]}, "saddle": {"change_in_formation_energy_meV": [430, 246, 0, -314, -684], "mean_distance_from_Sn_to_its_3_nearest_N_Å": [2.306, 2.315, 2.319, 2.325, 2.324]}, "barrier_eV": [0.805, 1.097, 1.351, 1.559, 1.726]}, "uniaxial_stress_along_[1 0 0]_unless_another_is_named": {"strain_%": [-1.0, 0.0, 1.0], "stress_GPa": [-3.56, 0.0, 3.39], "volume_change_per_unit_strain": 0.52, "lowest_form": {"direction": ["[1 1 0]", null, "[1 0 0]"], "change_in_formation_energy_meV": [116, 0, -216], "mean_distance_from_Sn_to_its_1_nearest_N_Å": [1.964, 1.97, 1.969]}, "saddle": {"direction": ["[1 1 0]", null, "[0 1 0]"], "change_in_formation_energy_meV": [79, 0, -141], "mean_distance_from_Sn_to_its_3_nearest_N_Å": [2.315, 2.319, 2.321]}, "barrier_eV": [1.315, 1.351, 1.426]}}, "run_times": ["r²SCAN relaxation and search for lower states of the perfect supercell, in the DFT code (160 atoms): 79 s on 8 vCPUs (AMD EPYC).", "r²SCAN relaxation and search for lower states, in the DFT code (161 atoms): 264 s on 8 vCPUs (Intel Xeon).", "r²SCAN relaxations and searches for lower states under strain of the perfect supercell, in the DFT code, 5 runs (160 atoms): 119 to 241 s each on 8 vCPUs (AMD EPYC).", "r²SCAN relaxations and searches for lower states under strain, in the DFT code (161 atoms): 932 s on 8 vCPUs (AMD EPYC).", "r²SCAN saddle search and search for lower states, in the DFT code (161 atoms): 1,288 s on 8 vCPUs (Intel Xeon).", "r²SCAN saddle searches and searches for lower states under strain, in the DFT code (161 atoms): 1,097 s on 8 vCPUs (AMD EPYC).", "HSE06 relaxation and search for lower states of the perfect supercell, in the DFT code (160 atoms): 27 s on one H200.", "HSE06 relaxation and search for lower states, in the DFT code (161 atoms): 30 s on one H200.", "HSE06 saddle search and search for lower states, in the DFT code (161 atoms): 22 s on one H200.", "PBEsol relaxation and search for lower states of the perfect supercell, in the DFT code (160 atoms): 36 s on 8 vCPUs (AMD EPYC).", "PBEsol relaxation and search for lower states, in the DFT code (161 atoms): 120 s on 8 vCPUs (Intel Xeon).", "PBEsol saddle search and search for lower states, in the DFT code (161 atoms): 86 s on 8 vCPUs (AMD EPYC)."]}